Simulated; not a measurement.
{"formula": "Li2Pb2CuB4O10", "space_group": "C2/c", "property": "electric field gradients and quadrupole couplings", "method": {"name": "r²SCAN+U (U = 3 eV on Cu)", "program": "dft", "known_error": "In our tests on 74 crystals, none a known magnet or with a U, 83 quadrupole couplings lay typically 10% from the measured ones, but small ones can be far off, and in four salts with nearly degenerate d orbitals Fe's Mössbauer splittings were mostly 1.6 to 3 times too large."}, "notes": ["The gradients are for atoms at rest. Vzz is the tensor's principal value of largest size. A coupling is the size of eQVzz/h, for the isotope's tabulated quadrupole moment Q (Stone, IAEA, INDC(NDS)-0833, 2021). A site's number counts its element's sites in the structure's order.", "Spin–orbit coupling is left out, which can move the gradients at and beside Pb. In our tests it moved some heavy elements' by next to nothing, and Bi's in Bi₂Se₃ by over half.", "We haven't compared a gradient at Pb with measurement, so the known error doesn't cover it.", "The gradients are those of the magnetic state, whose order, uneven filling of the orbitals or slight distortion can give a site a gradient or an asymmetry that the structure's symmetry forbids. Where it makes a site's atoms differ, the largest is given. An NQR line leaves out the hyperfine field of that order, which would split it.", "The remaining notes are on the crystal's structure and ground state.", "In our tests on ten oxides and oxychlorides of divalent Cu, the gap in r²SCAN with a U missed measured ones by 0.4 eV on average, and was from 1.0 too narrow to 0.4 too wide.", "r²SCAN+U can choose the wrong magnetic order, or give one to a crystal that really has none.", "Where Cu is beyond divalent, the gap and the moments can be false: r²SCAN with a U gave both to LaCuO₃, whose films are paramagnetic metals (Wang et al., arXiv:2504.07369, 2025)."], "caution": "Some of these results are doubtful; see the notes after them.", "structure": {"cell": {"a": 16.78, "b": 4.814, "c": 13.907, "beta": 125.23}, "sites": [["Li", "8f", 0.1843, 0.1858, 0.1334], ["Pb", "8f", 0.0324, 0.1803, 0.6395], ["Cu", "4c", 0.25, 0.25, 0], ["B", "8f", 0.1257, 0.291, 0.4794], ["B", "8f", 0.1521, 0.3145, 0.3184], ["O", "8f", 0.0829, 0.1205, 0.5175], ["O", "8f", 0.1178, 0.187, 0.3796], ["O", "8f", 0.1267, 0.1953, 0.2157], ["O", "8f", 0.1671, 0.4645, 0.0293], ["O", "8f", 0.2031, 0.4446, 0.855]], "relaxed_in": "r²SCAN+U (U = 3 eV on Cu)", "starting_structure": "a calculated one from the Materials Project"}, "values": {"sites": {"Li": {"Vzz_1e21_V_per_m2": 0.197, "asymmetry": 0.77, "isotope": "7Li", "quadrupole_coupling_size_MHz": 0.191, "highest_NQR_line_MHz": 0.104}, "Pb": {"Vzz_1e21_V_per_m2": -41.1, "asymmetry": 0.54}, "Cu": {"Vzz_1e21_V_per_m2": -9.92, "asymmetry": 0.14, "Vzz_axis": "at 89° to its shortest bond (to O)", "isotope": "63Cu", "quadrupole_coupling_size_MHz": 52.8, "highest_NQR_line_MHz": 26.5}, "B1": {"Vzz_1e21_V_per_m2": 2.57, "asymmetry": 0.36, "isotope": "11B", "quadrupole_coupling_size_MHz": 2.52, "highest_NQR_line_MHz": 1.29}, "B2": {"Vzz_1e21_V_per_m2": 2.58, "asymmetry": 0.4, "isotope": "11B", "quadrupole_coupling_size_MHz": 2.53, "highest_NQR_line_MHz": 1.3}, "O1": {"Vzz_1e21_V_per_m2": 4.95, "asymmetry": 0.19, "isotope": "17O", "quadrupole_coupling_size_MHz": 3.06, "highest_NQR_line_MHz": 0.912}, "O2": {"Vzz_1e21_V_per_m2": 8.01, "asymmetry": 0.33, "isotope": "17O", "quadrupole_coupling_size_MHz": 4.96, "highest_NQR_line_MHz": 1.46}, "O3": {"Vzz_1e21_V_per_m2": 5.42, "asymmetry": 0.46, "isotope": "17O", "quadrupole_coupling_size_MHz": 3.35, "highest_NQR_line_MHz": 0.969}, "O4": {"Vzz_1e21_V_per_m2": 5.52, "asymmetry": 0.82, "isotope": "17O", "quadrupole_coupling_size_MHz": 3.42, "highest_NQR_line_MHz": 0.931}, "O5": {"Vzz_1e21_V_per_m2": 5.4, "asymmetry": 0.64, "isotope": "17O", "quadrupole_coupling_size_MHz": 3.34, "highest_NQR_line_MHz": 0.939}}}, "ground_state": {"method": "r²SCAN+U", "program": "dft", "energy_above_hull_meV_per_atom": 3, "magnetic_order": "ferromagnetic", "kind_of_order_is_decided_in_this_method": false}, "notes_on_the_results": {"notes": ["Among the atoms of Cu, Vzz lies along 2 different directions.", "By Löwdin's projections, Cu's d orbitals hold 9.28 electrons, and dxy + dx²−y² − (dxz + dyz)/2 − dz² is −0.64, with z along the axis of Vzz. These counts move charge from anions to cations, so they compare only between sites with like neighbours, and to about 0.03 electron. A positive imbalance makes Vzz more positive, but uneven p orbitals, which aren't counted, often outweigh it.", "Where the asymmetry is near 1, Vzz's sign and axis say little.", "The remaining notes are on the crystal's structure and ground state.", "The magnetic order is undecided, since the lowest states are too close to rank with confidence.", "The gap depends on the order: in r²SCAN+U and on the same k-points, another state, with opposed spins and no net moment, has a gap that is 0.14 eV wider.", "The electrons with a U may settle in several states, and this is the lowest that a search found in this cell."]}, "run_times": {"this_property": ["r²SCAN+U single point with electric field gradients (38 atoms, 108 k-points, spin-polarised): 58 s on 16 vCPUs (AMD EPYC).", "r²SCAN+U single point (38 atoms, 108 k-points, spin-polarised): 84 s on 16 vCPUs (AMD EPYC).", "Together these used 38 vCPU-minutes."]}}